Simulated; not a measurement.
{"formula": "CoRh5", "space_group": "P-3m1", "property": "relaxed structure and formation energy", "method": {"name": "r²SCAN", "program": "dft", "known_error": "On magnetic metals in our tests, it missed measured formation enthalpies by 0.08 eV per atom and volumes by 2% on average. Its competing phases and elements may have used any of our builds. Put on one zero, their energies agreed within 0.13 meV per atom in nine of ten, but about one magnetic run in fifty ended in another state."}, "notes": ["A learned potential took the relaxation's first steps, and DFT finished it. No distortion of lower symmetry was looked for, except any that an order of spins or orbitals brings, so the crystal may be unstable against one.", "The hull is built from a list of measured and predicted phases of these elements, in the same method. Most of those were relaxed by a learned potential and then loosely by DFT, which in a few left the potential's cell as it was.", "In our tests the cohesive energies of 22 transition metals missed by 0.4 eV per atom on average, and a compound carries its elements' errors in proportion.", "The states at the Fermi level are averaged over about 0.1 eV.", "A label such as Rh1 counts that element's sites, in the structure's order.", "The formation energy is relative to ferromagnetic fcc Co (lower in r²SCAN than its usual form) and fcc Rh.", "Our list of phases has no other structure of this formula, so none was compared.", "r²SCAN puts the magnetic metals Cr, Fe and Co too low in energy beside many of their compounds, so one that has been made can seem unstable, most of all where that element is among its competing phases. In our tests, the formation energies of CoSb, Co₂P, Zr₂Co, HfCo₂, FeGe, FeSi and Cr₃Si lay about 0.1 to 0.2 eV per atom above measured ones, but those of Pt's alloys with Cr or Fe (CrPt₃, FePt, FePt₃ and Fe₃Pt) lay about as far below.", "r²SCAN can give a metal moments that are too large, or that the real one lacks, and can choose the wrong order."], "structure": {"cell": {"a": 2.671, "c": 12.985}, "sites": [["Co", "1a", 0, 0, 0], ["Rh", "1b", 0, 0, 0.5], ["Rh", "2d", "1/3", "2/3", 0.159], ["Rh", "2d", "1/3", "2/3", 0.6687]], "relaxed_in": "r²SCAN", "before_relaxation": {"source": "a calculated one from the Alexandria database", "space_group": "P-3m1", "cell": {"a": 2.695, "c": 13.106}, "sites": [["Co", "1a", 0, 0, 0], ["Rh", "1b", 0, 0, 0.5], ["Rh", "2d", "1/3", "2/3", 0.158], ["Rh", "2d", "1/3", "2/3", 0.6698]]}}, "values": {"formation_energy_eV_per_atom": 0.026, "energy_above_hull_meV_per_atom": 34, "cohesive_energy_eV_per_atom": 5.3, "band_gap_eV": 0.0, "states_at_fermi_level_per_eV_per_atom": 1.15, "unenhanced_sommerfeld_coefficient_mJ_per_K2_per_mol_of_atoms": 2.71, "density_g_per_cm3": 11.87, "volume_Å3_per_atom": 13.37, "magnetic_order": "ferromagnetic", "kind_of_order_is_decided_in_this_method": true, "net_moment_μB_per_formula_unit": 2.7, "dimensions_of_bonding": 3, "is_polar": false, "nearest_neighbours_Å": {"Co–Rh": 2.58, "Rh–Rh": 2.67}, "neighbours": {"Co": "6 Rh at 2.58 Å and 6 Co at 2.67 Å [cuboctahedron]", "Rh1": "12 Rh (6 at 2.67 and 6 at 2.68 Å) [cuboctahedron]", "Rh2": "3 Co at 2.58 Å and 9 Rh (6 at 2.67 and 3 at 2.72 Å) [cuboctahedron]", "Rh3": "12 Rh (6 at 2.67, 3 at 2.68 and 3 at 2.72 Å) [cuboctahedron]"}, "lowest_mixture_of_other_formulas": [{"formula": "Rh", "share_of_atoms": 0.691}, {"formula": "Co7Rh6", "space_group": "R-3m", "share_of_atoms": 0.309, "formation_energy_eV_per_atom": -0.029, "structure_is_from": "our own calculations"}], "energy_above_that_mixture_meV_per_atom": 34}, "notes_on_the_results": {"notes": ["The relaxed crystal is itself among the listed phases, one from Alexandria."]}, "run_times": {"relaxation_and_ground_state": ["The learned potential PET-OMat, first guess at the structure, which DFT may not use (6 atoms): 9 s on 4 vCPUs (AMD EPYC).", "r²SCAN single point, 10 runs: from 6 s (6 atoms, 441 k-points, light settings) to 50 s (6 atoms, 1,296 k-points, spin-polarised) on 4 vCPUs, summing to 2.7 min.", "r²SCAN single point, 8 runs (spin-polarised): from 11 s (12 atoms, 288 k-points, light settings) to 55 s (24 atoms, 270 k-points) on 16 vCPUs, summing to 4.4 min.", "r²SCAN relaxation, 5 runs (spin-polarised): from 7 s (6 atoms, 576 k-points, 5 steps) to 48 s (24 atoms, 120 k-points, 5 steps) on 16 vCPUs (AMD EPYC), summing to 2.0 min.", "r²SCAN single point with band energies (6 atoms, 1,296 k-points, bands at 297 k-points, spin-polarised): 31 s on 16 vCPUs (Intel Xeon).", "Together these used 2.0 vCPU-hours."]}}